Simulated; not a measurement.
{"formula": "ZnWO4", "space_group": "P2/c", "property": "phonon spectrum", "method": {"name": "harmonic phonons by finite displacements in r²SCAN", "program": "The DFT code for the forces and phonopy 4.13 for the dynamical matrices, with our own scripts for the force constants, their interpolation and the sums", "known_error": "In our tests of r²SCAN on insulators without moments, the highest optical frequency at Γ, without any longitudinal shift, was typically 1.3% from the measured one (91 crystals) and the entropy at 298 K 1.2% (62), with nine in ten within about 6 and 4%, but one soft polar mode was 30% too low. Those tests had phonopy's usual interpolation, and not this one, which hasn't been tested against measurement. It's least sure for the softest sound waves, which it can make too stiff or too soft, and so for the displacements, above all in layers, chains or molecules."}, "notes": ["The force constants are from frozen waves at 8 distinct wavevectors, on a superlattice that is at least 9 Å across.", "The LO–TO splitting is from Born charges and ε∞ found by perturbation theory with r²SCAN.", "On a superlattice under 10 Å across the displacements may be off by 5% or more, since it has few of the long waves on which they rest.", "The sums over the modes are given whether or not the crystal survives to each temperature, and leave out anharmonicity and thermal expansion.", "An instability between the calculated wavevectors could be missed, as could a weak one to a uniform strain.", "The Debye temperature is that of a Debye spectrum with the same mean frequency, and can lie far from the usual one, which rests on the sound waves.", "Wavevectors q are in the reciprocal axes of the conventional cell.", "The values leave out spin–orbit coupling.", "The remaining notes are on the crystal's structure and ground state.", "In a wide-gap oxide of Ti, V, Nb, Ta, Mo or W, the gap in r²SCAN is typically 0 to 15% below the measured edge of absorption, by our tests."], "caution": "The crystal's structure or ground state is in some doubt; see the notes after the results.", "values": {"has_imaginary_modes": false, "highest_frequency_cm-1": 912, "optical_frequencies_at_gamma_cm-1": [87, 122, 143, 145, 156, 169, 178, 192, 194, 240, 261, 276, 278, 279, 318, 321, 341, 344, 361, 410, 431, 455, 507, 510, 542, 547, 658, 665, 708, 756, 784, 860, 901], "frequencies_at_zone_boundary_cm-1": {"q = (0, 1/2, 0)": [44, 56, 81, 114, 116, 148, 161, 161, 166, 167, 189, 194, 251, 253, 276, 294, 297, 306, 329, 339, 384, 388, 410, 427, 436, 492, 529, 549, 558, 669, 713, 752, 752, 776, 885, 912], "q = (1/2, 0, 0)": [69, 77, 77, 131, 134, 134, 159, 166, 178, 187, 197, 212, 234, 243, 265, 271, 280, 282, 323, 342, 342, 403, 411, 425, 444, 457, 513, 553, 618, 673, 676, 695, 735, 869, 875, 904], "q = (1/2, 1/2, 0)": [75, 89, 95, 108, 140, 143, 144, 164, 180, 197, 199, 201, 247, 249, 251, 269, 272, 311, 314, 347, 377, 383, 404, 431, 452, 470, 498, 560, 627, 672, 681, 686, 752, 856, 877, 893], "q = (1/2, 0, 1/2)": [89, 89, 97, 97, 133, 133, 153, 153, 186, 186, 211, 211, 235, 235, 282, 282, 305, 305, 338, 338, 353, 353, 427, 427, 440, 440, 545, 545, 624, 624, 708, 708, 805, 805, 884, 884], "q = (0, 0, 1/2)": [90, 90, 103, 103, 127, 127, 160, 160, 182, 182, 202, 202, 243, 243, 260, 260, 303, 303, 339, 339, 366, 366, 413, 413, 468, 468, 535, 535, 658, 658, 702, 702, 811, 811, 879, 879], "q = (1/2, 1/2, 1/2)": [91, 91, 111, 111, 125, 125, 130, 130, 201, 201, 226, 226, 234, 234, 291, 291, 316, 316, 317, 317, 364, 364, 402, 402, 477, 477, 530, 530, 612, 612, 728, 728, 794, 794, 882, 882], "q = (0, 1/2, 1/2)": [94, 94, 107, 107, 130, 130, 158, 158, 187, 187, 196, 196, 259, 259, 263, 263, 292, 292, 359, 359, 380, 380, 407, 407, 455, 455, 532, 532, 654, 654, 694, 694, 788, 788, 892, 892]}, "dispersion_cm-1": {"(ζ, 0, 0)": {"ζ = 0": [0, 0, 0, 87, 122, 145, 156, 160, 169, 192, 194, 200, 243, 276, 278, 279, 311, 318, 321, 341, 344, 361, 410, 431, 468, 507, 510, 542, 569, 658, 665, 708, 784, 860, 880, 901], "ζ = 1/4*": [37, 53, 90, 92, 127, 137, 164, 165, 173, 185, 198, 203, 239, 265, 268, 278, 296, 303, 308, 340, 349, 387, 408, 432, 457, 477, 513, 548, 591, 664, 683, 695, 757, 870, 873, 903], "ζ = 1/2": [69, 77, 77, 131, 134, 134, 159, 166, 178, 187, 197, 212, 234, 243, 265, 271, 280, 282, 323, 342, 342, 403, 411, 425, 444, 457, 513, 553, 618, 673, 676, 695, 735, 869, 875, 904]}, "(0, ζ, 0)": {"ζ = 0": [0, 0, 0, 87, 122, 143, 145, 169, 178, 184, 192, 194, 240, 261, 276, 278, 279, 318, 329, 344, 361, 382, 410, 439, 455, 507, 542, 544, 547, 665, 708, 753, 756, 784, 897, 901], "ζ = 1/4*": [28, 39, 73, 83, 128, 132, 157, 168, 177, 183, 184, 194, 248, 259, 277, 284, 288, 307, 318, 355, 366, 390, 407, 438, 441, 500, 536, 547, 553, 667, 710, 753, 754, 780, 890, 908], "ζ = 1/2": [44, 56, 81, 114, 116, 148, 161, 161, 166, 167, 189, 194, 251, 253, 276, 294, 297, 306, 329, 339, 384, 388, 410, 427, 436, 492, 529, 549, 558, 669, 713, 752, 752, 776, 885, 912]}, "(0, 0, ζ)": {"ζ = 0": [0, 0, 0, 87, 122, 143, 145, 156, 169, 182, 192, 194, 257, 276, 278, 279, 318, 321, 341, 344, 347, 361, 410, 431, 455, 507, 510, 542, 658, 665, 692, 708, 784, 827, 860, 901], "ζ = 1/4*": [50, 55, 96, 108, 120, 126, 144, 157, 168, 189, 201, 201, 253, 264, 269, 278, 287, 315, 337, 352, 358, 364, 404, 427, 457, 491, 520, 541, 653, 677, 682, 709, 793, 823, 865, 895], "ζ = 1/2": [90, 90, 103, 103, 127, 127, 160, 160, 182, 182, 202, 202, 243, 243, 260, 260, 303, 303, 339, 339, 366, 366, 413, 413, 468, 468, 535, 535, 658, 658, 702, 702, 811, 811, 879, 879]}}, "density_of_states": {"bin_width_cm-1": 50, "percent_of_modes": [1, 7, 10, 12, 7, 11, 7, 7, 6, 4, 5, 2, 3, 4, 4, 3, 2, 5, 1]}, "mean_frequency_cm-1": 378, "mean_frequency_by_element_cm-1": {"Zn": 165, "W": 196, "O": 477}, "debye_temperature_of_the_mean_frequency_K": 726, "widest_gap_cm-1": 0, "zero_point_energy_meV_per_atom": 70.4, "vibrational_free_energy_meV_per_atom": {"50 K": 70, "100 K": 69, "200 K": 59, "298 K": 43, "600 K": -43, "1000 K": -211}, "vibrational_entropy_J_per_K_mol_atoms": {"50 K": 1.3, "100 K": 4.9, "200 K": 12.7, "298 K": 19.4, "600 K": 34.1, "1000 K": 46.1}, "isochoric_heat_capacity_J_per_K_mol_atoms": {"50 K": 2.9, "100 K": 7.9, "200 K": 14.8, "298 K": 18.6, "600 K": 22.8, "1000 K": 24.1}, "isochoric_specific_heat_at_298_K_J_per_g_K": 0.356, "mean_on_site_force_constant_N_per_m": {"Zn": 123, "W": 748, "O": 259}, "rms_displacement_along_one_axis_at_298_K_Å": {"Zn": 0.081, "W": 0.06, "O": 0.078}, "rms_displacement_along_one_axis_at_0_K_Å": {"Zn": 0.042, "W": 0.027, "O": 0.054}, "rms_displacement_by_axis_at_298_K_Å": {"Zn": {"a": 0.078, "b": 0.089, "c": 0.075}, "W": {"a": 0.065, "b": 0.059, "c": 0.054}, "O": {"a": 0.077, "b": 0.08, "c": 0.076}}}, "measured": ["The measured heat capacity is 18.32 J/(K·mol of atoms), at 301 K, by adiabatic calorimetry (Popov et al., 2016).", "The measured standard entropy is 19.88 J/(K·mol of atoms), at 298.15 K (assessed by Robie and Hemingway, U.S. Geological Survey Bulletin 2131, 1995).", "The measured highest Raman-active phonon that isn't an LO mode is 906 cm⁻¹, by Raman spectroscopy, on a single crystal (Krutyak et al., 2020).", "A measured heat capacity is at constant pressure, and so tends to lie above one at constant volume. It also includes any share of the spins and of the conduction electrons.", "A measured entropy includes any share of the spins and of the conduction electrons, and what expansion adds, which a value at a fixed volume leaves out.", "A measured frequency includes anharmonicity, which a harmonic one leaves out, and a mode that the measurement doesn't see can lie higher.", "Measured: heat capacity 30 cal/(mol K), or 20.9 J/(K·mol of atoms) (298 K).", "Measured: heat capacity 30 cal/(mol K) (298 K).", "Measured: heat capacity 20.24 J/(K·mol of atoms) (298 K).", "Measured: highest zone-centre phonon 906.9 cm⁻¹ (Raman scattering).", "Measured: highest zone-centre phonon 906.9 cm⁻¹ (wolframite, 298 K, highest Raman-active mode, Ag; infrared modes not listed, Raman spectroscopy).", "Measured: standard entropy 130 J/(mol K) (298 K).", "Measured: standard entropy 119.3 J/(mol K), or 19.88 J/(K·mol of atoms) (298.15 K, evaluated compilation)."], "structure": {"cell": {"a": 4.675, "b": 5.725, "c": 4.912, "beta": 90.57}, "sites": [["Zn", "2e", 0, 0.1797, 0.25], ["W", "2f", 0.5, 0.683, 0.25], ["O", "4g", 0.2438, 0.124, 0.5969], ["O", "4g", 0.2832, 0.394, 0.0635]], "relaxed_in": "r²SCAN", "starting_structure": "a measured one from the Crystallography Open Database"}, "ground_state": {"method": "r²SCAN", "program": "dft", "energy_above_hull_meV_per_atom": 0, "magnetic_order": "none"}, "notes_on_the_results": {"notes": ["For the interpolation, each force constant, apart from the dipoles' part, which is summed by Ewald's method, is shared among its pair's periodic images, with weights that fall as the seventh power of their distance, and the shares are then adjusted to meet Born and Huang's conditions of rotational invariance and zero stress. That leaves the modes at the superlattice's own wavevectors as they were calculated.", "The optical frequencies at Γ are without the shift of the longitudinal modes, which takes none above the highest.", "The zone's boundary is listed only where a wave doubles the cell. The softest mode there has 69% of its kinetic energy on W and 23% on Zn, and moves the atoms mostly along a.", "The spectrum has no gap wider than 6 cm⁻¹.", "The dispersion's lines are in the reciprocal axes of the conventional cell, and run from Γ up to the wave that doubles the primitive cell. A point with * is interpolated, which is least sure for the lowest branches, and can make a real mode imaginary, or an imaginary one real. At ζ = 0 the longitudinal modes have their shift for that direction. On a superlattice under 10 Å across, a low mode with * can be off by half or more, as one was in our test of HfVGe.", "The remaining notes are on the crystal's structure and ground state.", "Learned potentials relaxed some other structures of this formula and put them higher, and DFT didn't calculate them, so one may still be lower."]}, "run_times": {"this_property": ["r²SCAN single point, 21 runs (12 atoms, 128 k-points): 21 to 69 s each on 4 vCPUs (Intel Xeon), summing to 15 min.", "r²SCAN single point, 64 runs (24 atoms): from 13 s (64 k-points) to 80 s (4×4×4 k-mesh) on 16 vCPUs (Intel Xeon), summing to 31 min.", "r²SCAN DFPT permittivity and Born charges with their ground state (12 atoms, 72 k-points, 288-point k-mesh for the field's response in a reduced basis): 2.5 min on 16 vCPUs (Intel Xeon).", "phonopy, phonon spectrum and thermal properties from given force constants (12 atoms): 4 s on 4 vCPUs (AMD EPYC).", "phonopy, phonon spectrum and thermal properties from given force constants (12 atoms): 33 s on 1 vCPU (Intel Xeon).", "phonopy, phonon density of states from given force constants (12 atoms): 9 s on 1 vCPU (Intel Xeon).", "phonopy, phonon dispersion from given force constants (12 atoms): 1 s on 1 vCPU (Intel Xeon).", "Together these used 10 vCPU-hours."]}}